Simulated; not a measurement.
{"formula": "CaC2", "space_group": "I4/mmm", "property": "a structure, formation energy and energy above competing phases from up to four learned potentials", "method": {"name": "a look by learned potentials, starting from the crystal as relaxed in r²SCAN", "program": "UPET 0.3.1; MACE 0.3.16; ASE 3.30", "run_in": "the learned potential PET-MAD", "as_run": ["Learned potentials relaxed the crystal again, with its symmetry kept, so the structure and all values here come from their relaxations and not from DFT's. They give no moments and no gap. This is PET-MAD's structure."], "in_general": "Up to four learned potentials, and not DFT, relax the crystal, its elements and its likeliest competing phases: PET-MAD 1.6 and PET-OMATPES, which learned r²SCAN, and PET-OMat and MACE-MPA-0, which learned PBE. The first that suits it gives the values. None has dispersion or tells magnetic orders apart. For nine in ten dense, nonmagnetic crystals, volume was within 1% of r²SCAN's, and energy above competing phases within 25 meV per atom. ASE relaxes each structure, and our own scripts compare their energies. A gas is taken as a solid, with a fixed correction to r²SCAN's gas in the potentials that learned that functional."}, "notes": ["potential | learned from | space group | volume (Å³ per atom) | formation energy (eV per atom) | height above the lowest mixture (meV per atom) | height above the formula's lowest other listed structure (meV per atom)", "Fixed settings of the potentials' relaxations of a crystal and its competing phases, unless a run says otherwise: BFGS moves the atoms and the cell together, in steps of up to 0.15 Å, until the forces are under 0.003 eV/Å or ten energies in a row lie within 0.04 meV per atom. It stops after 300 steps, or fewer in a cell of over 20 atoms, and has then settled only if its energy moved by under 2 meV per atom in the last fifth of those steps."], "values": {"volume_in_a_learned_potential_at_its_own_relaxed_structure_in_Å³_per_atom": 16.22, "formation_energy_in_a_learned_potential_at_its_own_relaxed_structures_in_eV_per_atom": -0.129, "energy_above_competing_phases_in_a_learned_potential_at_its_own_relaxed_structures_in_meV_per_atom": 102}, "structure": {"cell": {"a": 3.866, "c": 6.393}, "sites": [["Ca", "2a", 0, 0, 0], ["C", "4e", 0, 0, 0.4021]], "relaxed_in": "r²SCAN", "starting_structure": "a calculated one from the Materials Project"}, "notes_on_the_results": {"notes": ["Learned potentials relaxed the crystal again, with its symmetry kept, so the structure and all values here come from their relaxations and not from DFT's. They give no moments and no gap. This is PET-MAD's structure.", "Relaxed CaC₂: space group I4/mmm, 3 atoms in the primitive cell, 16.22 Å³ per atom, 2.19 g/cm³", "{\"group\": \"I4/mmm\", \"cell\": {\"a\": 3.895, \"c\": 6.416}, \"sites\": [[\"Ca\", \"2a\", 0, 0, 0], [\"C\", \"4e\", 0, 0, 0.4025]]}", "Neighbours: Ca has 10 C (2 at 2.58 and 8 at 2.82 Å). C has 1 C at 1.25 Å and 5 Ca (1 at 2.58 and 4 at 2.82 Å). The shortest Ca–Ca distance is 3.90 Å.", "PET-MAD | r²SCAN | I4/mmm | 16.22 | −0.129 | 102 | 13", "PET-OMATPES | r²SCAN | I4/mmm | 15.98 | −0.139 | 95 | 5", "PET-OMat | PBE | I4/mmm | 16.09 | −0.006 | 126 | 1", "MACE-MPA-0 | PBE | I4/mmm | 16.36 | 0.020 | 103 | 5", "Each potential's energies are on its own scale. It relaxed the elements too, and the listed phases that were likeliest to compete: 4 compounds of other formulas and 3 other structures of this formula. In PET-MAD the energy above these competing phases is 102 meV per atom, which is the height above the mixture.", "In PET-MAD, PET-OMATPES and PET-OMat, the lowest mixture is 83% Ca₂C₃ (from our own calculations, space group C2/m) and 17% elemental C (space group P6_3/mmc), by atoms. In MACE-MPA-0, it is 74% Ca₂C₃ (from our own calculations, space group C2/m) and 26% CaC₆ (structure by analogy, space group P6_3/mmc), by atoms. In PET-MAD, the formula's lowest other listed structure is CaC₂ (from the Materials Project, space group C2/m). In PET-OMATPES, PET-OMat and MACE-MPA-0, it is CaC₂ (space group C2/c, relaxed from P-1).", "Relaxing the crystal took 9 steps in PET-MAD, 11 steps in PET-OMATPES (from PET-MAD's result), 13 steps in PET-OMat and 7 steps in MACE-MPA-0."]}, "run_times": {"this_calculation": ["The learned potentials MACE-MPA-0, PET-MAD, PET-OMat and PET-OMATPES, relaxation in each, 12 runs: from 24 s (4 atoms) to 61 s (19 atoms) on 4 vCPUs (AMD EPYC), summing to 8.3 min."]}}